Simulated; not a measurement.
{"formula": "Tl2AgTaS4", "space_group": "P2_1/c", "property": "effective masses", "method": {"name": "r²SCAN+rVV10 without spin–orbit coupling or phonons, as the bare bands' conductivity masses, averaged over each edge's carriers at 300 K", "program": "The DFT code and BoltzTraP2 26.3.1", "known_error": "In our tests against HSE06 with spin–orbit coupling, r²SCAN's mean masses were 8% off for the electrons of 12 semiconductors and 13% off for the holes of nine, which were mostly too light."}, "notes": ["A carrier's mass is the harmonic mean over directions.", "The distance to the next band is the least at one k-point, among the states within 0.1 eV of the edge.", "Spin–orbit coupling on its heavy atoms can change the masses markedly.", "Coordinates of k are in the reciprocal axes of the conventional cell.", "The remaining notes are on the crystal's structure and ground state.", "r²SCAN+rVV10 puts Cu's and Ag's filled d levels too high, so such a compound's gap is typically 0.6 to 1.1 eV too narrow, and can close."], "values": {"electron_mass_mₑ": 1.4, "electron_masses_by_direction_mₑ": {"at 2° from c": 0.65, "along b": 1.8, "at 2° from the normal to the bc plane": 19}, "electron_density_of_states_mass_mₑ": 2.8, "effective_density_of_conduction_states_at_300_K_per_cm3": 1.2e+20, "conduction_bottom_at": "zone-boundary point k = (0.5, 0, 0)", "distance_to_the_next_conduction_band_eV": 0.06, "hole_mass_mₑ": 0.98, "hole_masses_by_direction_mₑ": {"at 7° from c": 0.44, "at 7° from the normal to the bc plane": 2.2, "along b": 3.1}, "hole_density_of_states_mass_mₑ": 2.2, "effective_density_of_valence_states_at_300_K_per_cm3": 7.9e+19, "valence_top_at": "near k = (0.5, 0.33, 0)", "distance_to_the_next_valence_band_eV": 0.0}, "structure": {"cell": {"a": 7.923, "b": 10.413, "c": 12.715, "beta": 127.73}, "sites": [["Tl", "4e", 0.0979, 0.2261, 0.4916], ["Tl", "4e", 0.1577, 0.5037, 0.7705], ["Ag", "4e", 0.4033, 0.51, 0.2819], ["Ta", "4e", 0.4274, 0.7263, 0.5452], ["S", "4e", 0.2169, 0.5691, 0.5332], ["S", "4e", 0.2189, 0.191, 0.7817], ["S", "4e", 0.3122, 0.5778, 0.06], ["S", "4e", 0.385, 0.7363, 0.3521]], "relaxed_in": "r²SCAN+rVV10", "starting_structure": "a measured one from the Crystallography Open Database"}, "ground_state": {"method": "r²SCAN+rVV10", "program": "dft", "energy_above_hull_meV_per_atom": 0, "magnetic_order": "none"}, "run_times": {"this_property": ["r²SCAN+rVV10 single point with band energies, 7 runs (32 atoms, 16 k-points): from 11 s (bands at 2 k-points) to 2.0 min (bands at 320 k-points) on 16 vCPUs (AMD EPYC), summing to 7.1 min.", "BoltzTraP2, band interpolation and Boltzmann transport (32 atoms, 13 bands, 525 irreducible k-points): 13 s on 4 vCPUs (AMD EPYC).", "Together these used 1.9 vCPU-hours."]}}